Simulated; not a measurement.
{"formula": "YbTe", "space_group": "Fm-3m", "property": "the elastic constants, and the bulk, shear and Young's moduli", "method": {"name": "small strains, starting from the crystal as relaxed in r²SCAN", "program": "VASP 6.6.1", "run_in": "r²SCAN", "as_run": ["VASP strained the relaxed crystal, in r²SCAN."], "in_general": "The cell is strained slightly along each independent direction, its atoms are relaxed, and the elastic constants are read from the stresses, in the ground state's own method and magnetic order. The moduli are Hill's means for a dense polycrystal at 0 K. They say how a perfect crystal gives at first, and nothing of when it yields or breaks. Our DFT code, VASP or ABINIT gives the forces and stresses, and our own scripts fit the constants to them. Outside our DFT code they also relax the atoms, and they correct VASP's stress for its cutoff."}, "notes": ["VASP strained the relaxed crystal, in r²SCAN."], "values": {"bulk_modulus_in_GPa": 42, "shear_modulus_in_GPa": 31, "Young's_modulus_in_GPa": 75}, "structure": {"cell": {"a": 6.271}, "sites": [["Yb", "4a", 0, 0, 0], ["Te", "4b", 0.5, 0.5, 0.5]], "relaxed_in": "r²SCAN", "starting_structure": "a measured one from the Crystallography Open Database"}, "notes_on_the_results": {"notes": ["Elastic constants in GPa (atoms relaxed under strains of about 2%): C₁₁ = 110, C₁₂ = 7.9, C₄₄ = 22.1.", "A polycrystal, by Hill's mean: bulk modulus 42.0 GPa, shear modulus 31.2 GPa, Young's modulus 75.0 GPa, Poisson's ratio 0.20."]}, "run_times": {"this_calculation": ["The learned potential PET-OMat, finite-difference Hessian to precondition DFT's relaxation, 2 runs (2 atoms): 1 s each on 4 vCPUs (AMD EPYC).", "VASP, r²SCAN relaxation in a fixed cell for the elastic constants, 2 runs (2 atoms, 19×19×19 k-mesh, 1 step): 8.4 to 12 min each on 16 vCPUs.", "Together these used 5.4 vCPU-hours."]}}